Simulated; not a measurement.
{"defect": "interstitial C", "place": "4.9 Å into the amorphous SiO₂ from interface 1, the Si face, (0001), of 4H-SiC under SiO₂", "stack": "SiO₂ on the polar faces of 4H-SiC (model 3)", "series": ["interstitial C in a stack of SiO₂ on the polar faces of 4H-SiC (model 3), by its depth at interface 1, the Si face, (0001), of 4H-SiC under SiO₂"], "model": "The clean cell has 280 atoms and is 11.1 × 11.1 Å in the plane. It repeats 15 Å of 4H-SiC and 12 Å of amorphous SiO₂, with no vacuum. In the plane the 4H-SiC has r²SCAN's lattice constant (a = 3.078 Å). The film is one small, fully bonded network of about 2.2 g/cm³, which stands in for the glass. Interface 1 has 11 Si–O bonds to the film, with one C adatom on a hollow between three Si (the H3 site). Interface 2 has six C–Si and three C–O bonds to the film. The cell is one of 48 networks that were annealed by switching bonds under a model of springs, with eight H atoms on chosen sorts of site. The learned potential PET-MAD relaxed the lowest, and r²SCAN chose among eight for a low energy, a clean gap, a small field in the channel and a usual density. The cell was aged until 47 anneals and pushes with PET-MAD proposed nothing that r²SCAN put 0.01 eV lower. r²SCAN then relaxed its atoms and its period. A real interface has many local structures, and this is only one.", "method": "Plane-wave PAW DFT in our DFT code, with waves that fade out about a cutoff of 510 eV and end at 561, the one k-point (¼, ¼, ¼) and 0.01 eV of Gaussian smearing. The meta-GGA r²SCAN and the screened hybrid HSE06 each relaxed all the atoms, at a fixed lattice. The learned potential PET-MAD, which knows no charge, relaxed 80 starts near this site and proposed 24 forms. Rough neutral single points, and then the relaxed states' orbitals, suggested which charges could be stable with the Fermi level between about -1.6 and 4.7 eV on HSE06's scale below. No charge past ±4 was tried, nor past ±2 in a cell that differs from the clean one only by an O atom or an added H. r²SCAN relaxed the likeliest forms, and some that were built by rule, with the charge +2, +1, 0, −1, −2, −3 or −4. In each charge that it held, it also relaxed any new form among the lowest two that another learned potential found from those forms and 32 or more distortions. That search had two rounds, whose starts and forms are counted together, repeats included. The second had more and other distortions, and handed up to twice as many forms to r²SCAN. In the end, in the model of the images, one Gaussian and its dipole were replaced, unless that gave a lower energy, by three Gaussian charges of either sign, at the defect's centre and 4 Å above and below it, which add up to its own and are fitted to the far atoms' potential. The forms were then ranked again. HSE06 relaxed the lowest of them and further starts, with the charge +2, +1, 0, −1 or −2. Each charge's lowest state was then solved again, in every functional, with a free spin and a search for lower electronic states. A charge counts only if it stays at the defect. Its periodic images are removed by this study's own solution of Komsa and Pasquarello's model, with a Gaussian charge and a fitted dipole between layers of calculated permittivity, lined up at the far atoms. As a check, HSE06 relaxed each state again in a cell of twice the area, without that search. A layer's band edges are calculated apart, in the same functional on a k-mesh, and lined up by the potential at its inner atoms. They are the bulk material's, and lack a thin layer's confinement, though a monolayer's are those of the lone sheet. A crystal's have r²SCAN's shift from spin–orbit coupling, which nothing else has, and a glass's lie in the tails of its bands. No energy has vibrations or temperature.", "known_errors": "Against 10 measured levels of dangling bonds at Si and SiC under SiO₂, HSE06 was 0.58 eV off on average (28% of the gap). That failed our check, as it did no better between like cases than predicting no change. On Si its +1/0 levels were on average 0.31 eV too low (28%), and its 0/−1 levels 0.13 eV too high (12%). On SiC those of a C adatom over a second-layer C, which may not be the measured centre, were 2.01 eV too high (62%). On the hollow site, which was tried afterwards, its +1/0 level was 0.43 eV too low (13%), and its 0/−1 level 0.92 eV too high (28%). Against 46 measured levels of main-group defects in bulk crystals, placed in the middle of such stacks' channels, HSE06 gave a value for 43, and was 0.13 eV off on average (7% of the gap). That missed our marks, but beat predicting no change between like cases. Against 24 measured levels of transition metals placed likewise, HSE06 was 0.18 eV off on average (13% of the gap). That passed our check. Against 9 measured levels in insulators, which are less surely assigned, HSE06 gave a value for 7, and was 0.54 eV off on average (8% of the insulator's calculated gap), mostly too low. That missed our marks, but beat predicting no change between like cases. Against 36 measured valence offsets at insulators, HSE06 was 0.73 eV off on average (36% of their size), mostly too low. That missed our marks, but beat predicting no change between like cases. HSE06's isotropic hyperfine couplings were a median of 22% from 9 measured ones. That missed our marks, but beat predicting no change between like cases. This stack's HSE06 barrier for holes from 4H-SiC into amorphous SiO₂, at its (0001) face, is 0.30 eV (11%) under the median of 4 laboratories' measurements, which span 1.1 eV. This stack's HSE06 barrier for electrons from the valence edge of 4H-SiC into amorphous SiO₂, at its (0001) face, is 1.05 eV (18%) under one laboratory's measurement. A 4×4 k-mesh moved r²SCAN's formation energies of seven defects by up to 0.03 eV (about 1%) in a stack on Si that is 12 Å wide, and a Si vacancy's by 0.18 eV (about 5%) in one of 11 Å. The search for forms had one round unless the method says two, and it can miss a lower one, above all in a glass. After one round, a harder search put some charge over 0.1 eV lower in r²SCAN in 18 of 70 random defects, by 0.55 eV on average (19% of those formation energies) and up to 1.3. After two, a third round did so in 8 of 50 others, by 0.47 eV on average (23% of those formation energies) and up to 1.0. A state with fewer than two unpaired electrons had our DFT code's light search for lower electronic states, and its standard one lowered none of 180 such states. In 139 defects, VASP's r²SCAN levels on the same structures differed by 0.02 eV on average (0.8% of the first layer's HSE06 gap).", "notes": ["In r²SCAN the search found a lower electronic state for charge −2, whose energy is given without a relaxation of its own.", "In HSE06 these atoms have left their sites in the clean stack, by up to 2.6 Å: in charge +2 and 0, O249; in charge −1, O232. The energies and levels of such a charge include that rearrangement.", "In charge +1 the atoms ended in different forms in HSE06 and r²SCAN, so part of their difference is one of structure.", "In HSE06's charge +2 the added atom has pushed one of the stack's own over 2 Å away. The place given is the added atom's, and the trap may lie several Å from it.", "The defect may have further levels in its own layer's wider gap, since a charge whose orbital lies in the bands of 4H-SiC can't be kept on it here.", "In charge +2 it lies 3.8 Å into the amorphous SiO₂ from interface 1, the Si face, (0001), of 4H-SiC under SiO₂.", "At a level outside the gap of 4H-SiC, one of the two charges would in time give its carrier to those bands. It stays at the defect here, since this thin cell's gap is wider or its own atoms hold it."], "conventions": "Edges, levels and orbitals count from each functional's own valence edge of 4H-SiC, where that layer comes nearest to the defect. A formation energy has the Fermi level there, and exchanges atoms with graphite. A solid element has its r²SCAN structure, a dense k-mesh, and no spin unless it's Cr, Mn, Fe, Co or Ni. Atoms keep their numbers in the clean stack. The near atoms' places count from the defect's centre, with z across the layers. Each is at its periodic image nearest that, so a bond may cross the cell's edge. An IAO charge is an atom's charge in our DFT code's intrinsic atomic orbitals. A distortion includes any shift of whole layers against each other, which so small a cell can exaggerate.", "band_edges_eV": {"HSE06": {"4H-SiC": {"valence": 0.0, "conduction": 3.13}, "amorphous SiO₂": {"valence": -2.66, "conduction": 4.81}}, "HISS": {"4H-SiC": {"valence": 0.0, "conduction": 3.67}, "amorphous SiO₂": {"valence": -3.02, "conduction": 5.52}}, "TASK": {"4H-SiC": {"valence": 0.0, "conduction": 2.96}, "amorphous SiO₂": {"valence": -2.47, "conduction": 6.03}}, "r²SCAN": {"4H-SiC": {"valence": 0.0, "conduction": 2.6}, "amorphous SiO₂": {"valence": -2.22, "conduction": 4.14}}, "G₀W₀ from HSE06, in the bulk crystal, on HSE06's scale, with no like correction to the defect's levels": {"known_error": "G₀W₀'s edges aren't shown to be better than the hybrids'. It has no vertex terms or vibrations, its gap of Si is 1.41 eV, or 26% over the 1.12 measured at room temperature, and a start from r²SCAN made seven crystals' gaps 6 to 15% narrower.", "4H-SiC": {"valence": -0.68, "conduction": 3.01}}}, "lowest held charges as the Fermi level rises through the gap of 4H-SiC": {"HSE06": ["+1", "0", "−1"], "HISS": ["+1", "0", "−1"], "TASK": ["0", "−1"], "r²SCAN": ["0", "−1"]}, "charge_transition_levels": [{"charges": "+2/+1", "eV": {"HSE06": -0.09, "HISS": -0.08, "TASK": 0.03, "r²SCAN": -0.43}, "against 4H-SiC": {"under the valence edge": ["HSE06", "HISS", "r²SCAN"], "in the gap": ["TASK"]}, "in_HSE06": {"both_charges_can_be_the_lowest": true, "mass_weighted_distortion_angstrom_root_u": 21.7, "note": "The two charges differ in their bonds, so the distortion and any relaxation energy include that rebonding, which may have a barrier.", "from the edges of 4H-SiC, eV": {"over_valence": -0.09, "under_conduction": 3.22}, "from the edges of amorphous SiO₂, eV": {"over_valence": 2.57, "under_conduction": 4.9}, "at the fixed atoms of charge +2": {"vertical_level_eV": 2.37, "relaxation_energy_eV": 2.46}, "eV in a cell of twice the area": -0.08}}, {"charges": "+1/0", "eV": {"HSE06": 0.08, "HISS": 0.57, "TASK": -0.44, "r²SCAN": -0.29}, "against 4H-SiC": {"in the gap": ["HSE06", "HISS"], "under the valence edge": ["TASK", "r²SCAN"]}, "in_HSE06": {"both_charges_can_be_the_lowest": true, "mass_weighted_distortion_angstrom_root_u": 15.5, "note": "The two charges differ in their bonds, so the distortion and any relaxation energy include that rebonding, which may have a barrier.", "from the edges of 4H-SiC, eV": {"over_valence": 0.08, "under_conduction": 3.05}, "from the edges of amorphous SiO₂, eV": {"over_valence": 2.75, "under_conduction": 4.73}, "at the fixed atoms of charge +1": {"vertical_level_eV": 2.52, "relaxation_energy_eV": 2.44}, "eV in a cell of twice the area": 0.06}}, {"charges": "0/−1", "eV": {"HSE06": 2.7, "HISS": 2.98, "TASK": 2.77, "r²SCAN": 2.24}, "against 4H-SiC": {"in the gap": ["HSE06", "HISS", "TASK", "r²SCAN"]}, "in_HSE06": {"both_charges_can_be_the_lowest": true, "mass_weighted_distortion_angstrom_root_u": 16.1, "note": "The two charges differ in their bonds, so the distortion and any relaxation energy include that rebonding, which may have a barrier.", "from the edges of 4H-SiC, eV": {"over_valence": 2.7, "under_conduction": 0.43}, "from the edges of amorphous SiO₂, eV": {"over_valence": 5.36, "under_conduction": 2.11}, "at the fixed atoms of charge −1": {"vertical_level_eV": 0.97, "relaxation_energy_eV": 1.73}, "eV in a cell of twice the area": 2.69}}], "U = E(q+1) + E(q−1) − 2E(q), in eV, by q": {"+1": {"HSE06": 0.17, "HISS": 0.65, "TASK": -0.47, "r²SCAN": 0.14}, "0": {"HSE06": 2.62, "HISS": 2.4, "TASK": 3.21, "r²SCAN": 2.52}, "−1": {"r²SCAN": 2.24}}, "charge_states": [{"charge": "+2", "formation_energy_eV": {"HSE06": 4.81, "HISS": 4.53, "r²SCAN": 5.49}, "in_HSE06": {"net_spin_moment_mu_B": 0, "atoms": [{"atom": "C281", "bonds_angstrom": {"O249": 1.109, "Si195": 1.99}, "bond_angles_degrees": [148.3], "iao_charge": 0.28}, {"atom": "Si195", "bonds_angstrom": {"O250": 1.569, "O277": 1.57, "O275": 1.584, "C281": 1.99}, "bond_angles_degrees": [90.3, 92.0, 111.3, 115.4, 118.7, 124.9], "iao_charge": 1.78, "iao_charge_in_the_clean_stack": 1.84}, {"atom": "O249", "bonds_angstrom": {"C281": 1.109}, "iao_charge": -0.03, "iao_charge_in_the_clean_stack": -0.93}, {"atom": "Si213", "bonds_angstrom": {"O234": 1.592, "O267": 1.6, "O241": 1.601, "O272": 1.776}, "bond_angles_degrees": [101.9, 104.5, 107.2, 111.3, 115.3, 116.7], "iao_charge": 1.84, "iao_charge_in_the_clean_stack": 1.82}], "new_bonds_angstrom": {"Si195–C281": 1.99, "Si213–O272": 1.78, "O249–C281": 1.11}, "broken_bonds_angstrom": {"Si195–O249": 2.99, "Si213–O249": 5.04}, "largest_move_of_a_host_atom_angstrom": {"within 5 Å": 2.57, "beyond": 0.36}, "localised_orbitals": [{"eV": 1.24, "spin": "both", "filling": 0.0, "share_on_the_near_atoms": 0.98, "largest_shares": {"C281": 0.53, "O249": 0.27}}, {"eV": 1.93, "spin": "both", "filling": 0.0, "share_on_the_near_atoms": 0.98, "largest_shares": {"C281": 0.55, "O249": 0.26}}], "included_correction_for_periodic_images_eV": 0.98, "near_atoms_angstrom": {"C281": [-0.46, 0.44, -1.09], "Si195": [1.4, 1.08, -0.77], "O249": [-1.39, 0.5, -1.69], "O250": [2.22, 0.44, 0.4], "O225": [-1.45, 2.26, 0.53], "O275": [0.9, 2.56, -0.51], "O277": [1.84, 0.51, -2.16], "O279": [0.54, -1.83, -2.18], "O232": [-1.96, -2.14, 0.5], "O241": [1.15, 0.42, 2.71], "O267": [-1.42, 0.65, 2.72], "Si216": [-2.36, 1.36, 1.57], "O234": [-0.41, -1.78, 2.57], "O238": [-3.08, 0.19, 0.71], "Si213": [-0.21, -0.31, 3.15], "Si190": [-0.49, 3.4, -0.13], "Si203": [1.39, -0.77, -3.11], "O272": [-0.01, -0.62, 4.88]}}, "change of HSE06's formation energy in a cell of twice the area, eV": 0.01, "higher_forms_without_the_electronic_search": {"r²SCAN": [{"eV_higher": 0.54, "net_spin_moment_mu_B": 0, "new_bonds_angstrom": {"Si213–O272": 1.78, "O249–C281": 1.17}, "broken_bonds_angstrom": {"Si213–O249": 3.27}}, {"eV_higher": 0.72, "net_spin_moment_mu_B": 0, "new_bonds_angstrom": {"Si175–Si203": 2.54, "Si208–C281": 1.95, "Si213–O272": 1.81, "O249–C281": 1.39, "O279–C281": 1.2}, "broken_bonds_angstrom": {"Si203–O279": 3.59, "Si208–O279": 2.6, "Si213–O249": 4.25}}, {"eV_higher": 1.03, "net_spin_moment_mu_B": 0, "new_bonds_angstrom": {"Si192–C281": 1.93, "O232–C281": 1.21}, "broken_bonds_angstrom": {"Si192–O232": 2.57}}, {"eV_higher": 1.42, "net_spin_moment_mu_B": 0, "new_bonds_angstrom": {"O249–C281": 1.36, "O279–C281": 1.35}}]}}, {"charge": "+1", "formation_energy_eV": {"HSE06": 4.72, "HISS": 4.45, "r²SCAN": 5.06}, "in_HSE06": {"net_spin_moment_mu_B": 1, "atoms": [{"atom": "C281", "bonds_angstrom": {"O232": 1.211, "Si192": 1.918}, "bond_angles_degrees": [107.9], "iao_charge": 0.12}, {"atom": "Si192", "bonds_angstrom": {"O230": 1.571, "O240": 1.589, "O234": 1.608, "C281": 1.918}, "bond_angles_degrees": [96.9, 98.3, 112.3, 113.5, 113.6, 119.6], "iao_charge": 1.75, "iao_charge_in_the_clean_stack": 1.85}, {"atom": "O232", "bonds_angstrom": {"C281": 1.211, "Si214": 1.756}, "bond_angles_degrees": [135.3], "iao_charge": -0.35, "iao_charge_in_the_clean_stack": -0.92}], "new_bonds_angstrom": {"Si192–C281": 1.92, "O232–C281": 1.21}, "broken_bonds_angstrom": {"Si192–O232": 2.56}, "largest_move_of_a_host_atom_angstrom": {"within 5 Å": 0.67, "beyond": 0.68}, "hirshfeld_spins": {"C281": 0.61, "O232": 0.18}, "hyperfine_couplings_MHz": [{"atom": "C281", "isotope": "C-13", "isotropic": 275.6, "principal_values": [200.8, 207.7, 418.5]}, {"atom": "Si192", "isotope": "Si-29", "isotropic": -172.6, "principal_values": [-202.5, -157.7, -157.6]}, {"atom": "O232", "isotope": "O-17", "isotropic": -7.8, "principal_values": [-73.2, 19.5, 30.4]}, {"atom": "Si214", "isotope": "Si-29", "isotropic": -29.7, "principal_values": [-37.7, -25.6, -25.6]}], "localised_orbitals": [{"eV": 1.6, "spin": "up", "filling": 0.0, "share_on_the_near_atoms": 0.98, "largest_shares": {"C281": 0.63, "O232": 0.21}}, {"eV": 1.61, "spin": "down", "filling": 0.0, "share_on_the_near_atoms": 0.98, "largest_shares": {"C281": 0.59, "O232": 0.16, "Si192": 0.1}}, {"eV": 2.05, "spin": "down", "filling": 0.0, "share_on_the_near_atoms": 0.98, "largest_shares": {"C281": 0.63, "O232": 0.19}}], "included_correction_for_periodic_images_eV": 0.19, "near_atoms_angstrom": {"O249": [0.27, -0.15, 0.17], "Si195": [1.31, 0.88, -0.55], "Si213": [-0.05, -0.16, 1.77], "O275": [0.68, 2.36, -0.56], "O267": [-1.46, 0.58, 1.98], "O277": [1.68, 0.41, -2.02], "O241": [1.17, 0.63, 2.47], "O250": [2.67, 0.91, 0.33], "O234": [-0.18, -1.7, 2.3], "O279": [0.45, -1.88, -2.23], "O225": [-1.88, 2.36, 0.02], "C281": [-1.65, -2.54, 0.27], "Si216": [-2.55, 1.48, 1.2], "O232": [-2.55, -1.82, 0.62], "Si190": [-0.62, 3.3, -0.36], "Si203": [1.27, -0.74, -3.06], "Si192": [-0.73, -3.14, 1.84], "O238": [-3.66, 0.46, 0.53], "Si214": [-3.85, -0.95, -0.19], "O230": [0.41, -4.17, 1.51], "O240": [-1.96, -3.79, 2.6]}}, "change of HSE06's formation energy in a cell of twice the area, eV": 0.02, "higher_forms_without_the_electronic_search": {"HSE06": [{"eV_higher": 0.13, "net_spin_moment_mu_B": 1, "new_bonds_angstrom": {"Si195–C281": 1.99, "Si213–C281": 2.02, "O249–C281": 1.16}, "broken_bonds_angstrom": {"Si195–O249": 2.7, "Si213–O249": 2.87}}], "r²SCAN": [{"eV_higher": 0.05, "net_spin_moment_mu_B": 1, "new_bonds_angstrom": {"Si192–C281": 1.91, "O232–C281": 1.22}, "broken_bonds_angstrom": {"Si192–O232": 2.57}}, {"eV_higher": 0.14, "net_spin_moment_mu_B": 1, "new_bonds_angstrom": {"Si192–C281": 1.92, "Si214–C281": 1.99, "O232–C281": 1.2}, "broken_bonds_angstrom": {"Si192–O232": 2.64, "Si214–O232": 2.65}}, {"eV_higher": 0.62, "net_spin_moment_mu_B": 1, "new_bonds_angstrom": {"Si195–C281": 1.9, "Si213–O272": 1.84, "O249–C281": 1.18}, "broken_bonds_angstrom": {"Si195–O249": 2.67, "Si213–O249": 4.16}}, {"eV_higher": 0.73, "net_spin_moment_mu_B": 1, "new_bonds_angstrom": {"Si213–C281": 1.9, "O249–C281": 1.21}, "broken_bonds_angstrom": {"Si213–O249": 2.92}}, {"eV_higher": 1.15, "net_spin_moment_mu_B": 1, "new_bonds_angstrom": {"Si213–C281": 2.03, "O249–C281": 1.12}, "broken_bonds_angstrom": {"Si195–O249": 3.38, "Si213–O249": 3.11}}, {"eV_higher": 1.45, "net_spin_moment_mu_B": 1, "new_bonds_angstrom": {"O249–C281": 1.34}}]}}, {"charge": "0", "formation_energy_eV": {"HSE06": 4.8, "HISS": 5.03, "r²SCAN": 4.78}, "in_HSE06": {"net_spin_moment_mu_B": 0, "atoms": [{"atom": "C281", "bonds_angstrom": {"O249": 1.219, "Si195": 1.878, "Si213": 1.901}, "bond_angles_degrees": [115.0, 117.1, 125.3], "iao_charge": -0.25}, {"atom": "Si195", "bonds_angstrom": {"O277": 1.599, "O250": 1.617, "O275": 1.621, "C281": 1.878}, "bond_angles_degrees": [100.7, 108.6, 109.0, 110.6, 111.8, 116.0], "iao_charge": 1.67, "iao_charge_in_the_clean_stack": 1.84}, {"atom": "O249", "bonds_angstrom": {"C281": 1.219}, "iao_charge": -0.36, "iao_charge_in_the_clean_stack": -0.93}, {"atom": "Si213", "bonds_angstrom": {"O267": 1.615, "O234": 1.618, "O241": 1.621, "C281": 1.901}, "bond_angles_degrees": [102.3, 103.7, 108.8, 113.1, 113.8, 114.1], "iao_charge": 1.64, "iao_charge_in_the_clean_stack": 1.82}], "new_bonds_angstrom": {"Si195–C281": 1.88, "Si213–C281": 1.9, "O249–C281": 1.22}, "broken_bonds_angstrom": {"Si195–O249": 2.64, "Si213–O249": 2.79}, "largest_move_of_a_host_atom_angstrom": {"within 5 Å": 1.53, "beyond": 0.14}, "localised_orbitals": [{"eV": -0.09, "spin": "both", "filling": 1.0, "share_on_the_near_atoms": 0.97, "largest_shares": {"O249": 0.41, "C281": 0.22, "Si195": 0.09, "Si213": 0.09}}, {"eV": 3.39, "spin": "both", "filling": 0.0, "share_on_the_near_atoms": 0.97, "largest_shares": {"C281": 0.45, "O249": 0.28}}], "included_correction_for_periodic_images_eV": 0.0, "near_atoms_angstrom": {"C281": [0.0, 0.0, 0.0], "O249": [-0.91, -0.18, -0.79], "Si195": [1.43, 1.02, -0.66], "Si213": [-0.13, -0.2, 1.89], "O275": [0.82, 2.52, -0.52], "O241": [1.26, 0.46, 2.4], "O267": [-1.35, 0.78, 2.29], "O277": [1.78, 0.54, -2.14], "O250": [2.75, 0.86, 0.26], "O234": [-0.35, -1.72, 2.38], "O279": [0.59, -1.88, -2.24], "O225": [-1.75, 2.43, 0.22], "O232": [-2.11, -2.23, 0.53], "Si216": [-2.47, 1.45, 1.32], "O238": [-3.28, 0.23, 0.62], "Si203": [1.34, -0.7, -3.08], "Si190": [-0.54, 3.38, -0.27]}}, "change of HSE06's formation energy in a cell of twice the area, eV": 0.0, "higher_forms_without_the_electronic_search": {"r²SCAN": [{"eV_higher": 0.13, "net_spin_moment_mu_B": 0, "new_bonds_angstrom": {"Si192–C281": 1.88, "Si214–C281": 1.94, "O232–C281": 1.22}, "broken_bonds_angstrom": {"Si192–O232": 2.63, "Si214–O232": 2.64}}, {"eV_higher": 0.6, "net_spin_moment_mu_B": 0, "new_bonds_angstrom": {"Si195–Si213": 2.4, "O249–C281": 1.13}, "broken_bonds_angstrom": {"Si195–O249": 3.88, "Si213–O249": 5.06}}, {"eV_higher": 1.01, "net_spin_moment_mu_B": 0, "new_bonds_angstrom": {"Si213–C281": 2.1, "Si214–C281": 1.89, "O232–C281": 1.29}, "broken_bonds_angstrom": {"Si214–O232": 2.64}}, {"eV_higher": 1.19, "net_spin_moment_mu_B": 0, "new_bonds_angstrom": {"Si192–C281": 1.9, "O232–C281": 1.33}, "broken_bonds_angstrom": {"Si192–O232": 2.37}}, {"eV_higher": 1.75, "net_spin_moment_mu_B": 0, "new_bonds_angstrom": {"Si213–C281": 1.94, "Si214–C281": 2.16, "O249–C281": 1.28}, "broken_bonds_angstrom": {"Si213–O249": 2.82}}]}}, {"charge": "−1", "formation_energy_eV": {"HSE06": 7.51, "HISS": 8.0, "r²SCAN": 7.01}, "in_HSE06": {"net_spin_moment_mu_B": 1, "atoms": [{"atom": "C281", "bonds_angstrom": {"O232": 1.321, "Si192": 1.833, "Si214": 1.876}, "bond_angles_degrees": [107.9, 123.8, 128.3], "iao_charge": -0.5}, {"atom": "Si192", "bonds_angstrom": {"O230": 1.611, "O240": 1.639, "O234": 1.652, "C281": 1.833}, "bond_angles_degrees": [106.3, 106.9, 107.6, 109.1, 109.4, 117.2], "iao_charge": 1.64, "iao_charge_in_the_clean_stack": 1.85}, {"atom": "O232", "bonds_angstrom": {"C281": 1.321, "Si208": 1.753}, "bond_angles_degrees": [154.7], "iao_charge": -0.53, "iao_charge_in_the_clean_stack": -0.92}, {"atom": "Si214", "bonds_angstrom": {"O243": 1.603, "O238": 1.646, "O219": 1.656, "C281": 1.876}, "bond_angles_degrees": [96.9, 105.5, 105.6, 114.1, 116.9, 117.3], "iao_charge": 1.64, "iao_charge_in_the_clean_stack": 1.84}], "new_bonds_angstrom": {"Si192–C281": 1.83, "Si208–O232": 1.75, "Si214–C281": 1.88, "O232–C281": 1.32}, "broken_bonds_angstrom": {"Si192–O232": 2.85, "Si214–O232": 2.6}, "largest_move_of_a_host_atom_angstrom": {"within 5 Å": 1.92, "beyond": 0.36}, "hirshfeld_spins": {"C281": 0.47, "O232": 0.24, "Si192": 0.08}, "hyperfine_couplings_MHz": [{"atom": "C281", "isotope": "C-13", "isotropic": 44.6, "principal_values": [-9.9, -9.7, 153.4]}, {"atom": "O232", "isotope": "O-17", "isotropic": -29.2, "principal_values": [-115.5, 13.2, 14.7]}, {"atom": "Si192", "isotope": "Si-29", "isotropic": 47.8, "principal_values": [41.9, 50.0, 51.5]}, {"atom": "Si214", "isotope": "Si-29", "isotropic": 44.5, "principal_values": [39.3, 45.5, 48.8]}], "localised_orbitals": [{"eV": 1.94, "spin": "up", "filling": 1.0, "share_on_the_near_atoms": 0.98, "largest_shares": {"C281": 0.49, "O232": 0.26}}], "included_correction_for_periodic_images_eV": 0.17, "near_atoms_angstrom": {"O249": [0.35, -0.08, 0.14], "Si213": [0.05, -0.19, 1.74], "Si195": [1.41, 0.92, -0.58], "O267": [-1.23, 0.71, 2.13], "O275": [0.78, 2.41, -0.53], "O277": [1.77, 0.49, -2.07], "O234": [-0.21, -1.72, 2.17], "O241": [1.34, 0.49, 2.46], "O225": [-1.81, 2.29, 0.09], "O279": [0.72, -1.88, -2.13], "O250": [2.78, 0.9, 0.29], "C281": [-1.81, -2.34, -0.1], "Si216": [-2.43, 1.36, 1.26], "O232": [-1.47, -2.52, -1.37], "Si190": [-0.58, 3.24, -0.35], "O238": [-3.32, 0.16, 0.64], "Si203": [1.37, -0.74, -3.04], "Si192": [-0.97, -2.97, 1.4], "Si214": [-3.38, -1.32, -0.07], "Si208": [-0.4, -3.0, -2.67], "O243": [-3.62, -1.28, -1.65], "O230": [0.14, -4.12, 1.19], "O240": [-2.09, -3.58, 2.43], "O219": [-4.73, -2.06, 0.56]}}, "change of HSE06's formation energy in a cell of twice the area, eV": -0.02, "higher_forms_without_the_electronic_search": {"r²SCAN": [{"eV_higher": 0.18, "net_spin_moment_mu_B": 1, "new_bonds_angstrom": {"Si195–C281": 1.83, "Si213–C281": 1.83, "Si214–O249": 1.92, "O249–C281": 1.34}, "broken_bonds_angstrom": {"Si195–O249": 2.73, "Si213–O249": 2.8}}, {"eV_higher": 0.67, "net_spin_moment_mu_B": 1, "new_bonds_angstrom": {"Si213–C281": 2.0, "Si214–C281": 1.81, "O232–C281": 1.42}, "broken_bonds_angstrom": {"Si214–O232": 2.71}}, {"eV_higher": 2.25, "net_spin_moment_mu_B": 1, "new_bonds_angstrom": {"Si213–C281": 1.88, "O249–C281": 1.18}, "broken_bonds_angstrom": {"Si195–O249": 3.57, "Si213–O249": 2.85}}]}}], "to_add_to_HSE06's_formation_energies_eV": {"with C from 4H-SiC that is in equilibrium with the element Si": 0.55}, "HSE06's levels beyond that range, without the electronic search, eV": {"−1/−2": 5.0}, "charges_tried_and_not_held": {"r²SCAN": {"−3": "an electron lay in the stack's own empty states, wholly or in part", "−4": "an electron lay in the stack's own empty states, wholly or in part"}}, "agreement_of_the_functionals": {"formation_energies_of_one_sign": "4 of 4"}, "run_times": ["r²SCAN relaxation in our DFT code, 46 runs (280 to 281 atoms): 40 to 1,577 s each on 16 vCPUs (AMD EPYC, AMD EPYC 9755, Intel Xeon, Intel Xeon 6975P-C).", "search of the defect's forms with the learned potential PET-MAD, 2 runs (281 atoms): 671 to 948 s each on 16 vCPUs (AMD EPYC).", "r²SCAN single point with a search for lower states in our DFT code, 11 runs (280 to 281 atoms): 90 to 1,463 s each on 16 vCPUs (AMD EPYC, Intel Xeon, Intel Xeon 6975P-C).", "r²SCAN rough single points on the proposed forms in our DFT code, 6 runs (281 atoms): 103 to 249 s each on 16 vCPUs (AMD EPYC 9755, Intel Xeon, Intel Xeon 6975P-C, Intel Xeon Platinum 8488C).", "relaxations with a learned potential, and not DFT, 10 runs (281 atoms): 9 to 18 s each on one shared H100.", "HSE06 relaxation in our DFT code, 7 runs (280 to 281 atoms): 263 to 2,593 s each on 16 vCPUs (AMD EPYC, Intel Xeon).", "HSE06 single point with a search for lower states in our DFT code (280 atoms): 31 s on one H200.", "HSE06 single point with a search for lower states in our DFT code, 9 runs (281 atoms): 32 to 159 s each on one H100.", "HISS single point with a search for lower states in our DFT code, 4 runs (281 atoms): 46 to 59 s each on one H100.", "HISS single point with a search for lower states in our DFT code (280 atoms): 70 s on one H200.", "TASK single point with a search for lower states in our DFT code, 4 runs (281 atoms): 14 to 22 s each on one H100.", "TASK single point with a search for lower states in our DFT code (280 atoms): 89 s on 16 vCPUs (AMD EPYC).", "r²SCAN relaxation in our DFT code (280 atoms): 20 s on one H100.", "HSE06 relaxation in our DFT code (560 atoms): 70 s on one H200.", "HSE06 relaxation in our DFT code, 4 runs (561 atoms): 38 to 72 s each on one H100."]}